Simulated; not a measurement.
{"formula": "Co3AsO8", "space_group": "C2/m", "property": "surface energy and band edges", "of": {"face": "(2 0 -1)", "termination": "half a plane of Co, with 4 O at 1.26 Å beneath it as cut"}, "method": {"name": "r²SCAN+U (U = 2.3 eV on Co) on a slab", "program": "dft", "known_error": "Magnets with a gap are untested, and on ten faces of other crystals ionisation energies were on average 0.8 eV too low in r²SCAN and 0.4 eV off in HSE06, and up to 1.7 and 1.1 too low. No slab in those tests had a U."}, "notes": ["The slab was started in the crystal's magnetic order, and no other was tried at the face.", "The band edges are the crystal's own, and leave out the face's states in the gap.", "The moments are sizes, for each element's outermost atoms, however deep those lie. Each is within a sphere whose radius is about 0.4 of its atom's shortest bond, so a change in that bond at the face changes the value by that alone.", "The cut leaves half of one plane on each side, and a face that ends in a whole plane can have very different values.", "The cut breaks 11.1 Co–O (1.90 to 1.91 Å) bonds per nm², for the two new faces together.", "The slab is bare and stoichiometric. A learned potential (PET-OMat) chose its cut and starting positions, from which r²SCAN+U relaxed it, with its middle held. A reconstruction may have been missed.", "The remaining notes are on the crystal's structure and ground state.", "In our tests on oxides, the gap in r²SCAN with a U missed measured ones by 0.5 eV on average, and was about as often too wide as too narrow.", "r²SCAN+U can choose the wrong magnetic order, or give one to a crystal that really has none.", "With a U, an order of the d orbitals can distort a crystal far more than it really does."], "caution": "Some of these results are doubtful; see the notes after them.", "values": {"surface_energy_J_per_m2": 1.33, "ionisation_energy_eV": 5.78, "electron_affinity_eV": 4.25, "gap_at_face_eV": 0.56, "empty_surface_states_below_conduction_bottom_eV": 0.97, "tensile_surface_stress_averaged_over_directions_N_per_m": 0.0, "outer_atoms_move_out_from_slab_middle_A": {"Co": -0.13}, "moment_within_spheres_of_topmost_atoms_μB": {"Co": 0.0}, "their_moment_within_spheres_in_the_crystal_μB": {"Co": 0.0}}, "structure": {"cell": {"a": 9.64, "b": 5.616, "c": 5.621, "beta": 125.65}, "sites": [["Co", "2a", 0, 0, 0], ["Co", "4e", 0.25, 0.25, 0], ["As", "2c", 0, 0, 0.5], ["O", "4i", 0.2351, 0, 0.7544], ["O", "4i", 0.2412, 0, 0.2043], ["O", "8j", 0.012, 0.2224, 0.7547]], "relaxed_in": "r²SCAN+U (U = 2.3 eV on Co)", "starting_structure": "a calculated one, made by putting other elements into a structure from the Materials Project or the Crystallography Open Database and relaxing it with the learned potential PET-OMat", "slab": {"atoms": 120, "thickness_A": 22.8, "surface_cell": {"a": 5.62, "b": 9.64, "gamma": 90.0}}}, "ground_state": {"method": "r²SCAN+U", "program": "dft", "energy_above_hull_meV_per_atom": 139, "magnetic_order": "antiferromagnetic"}, "notes_on_the_results": {"notes": ["Those differ slightly, which adds to the error of any difference between the runs, and can by itself fail a check.", "A calculation of the band edges in HSE06 failed.", "In the slab's middle, the orbitals that have a U started from the crystal's own filling. Near its faces they went on from a thinner slab's, which had started from that too. The free atoms were slightly shaken. Some or all of the outer Co ions ended in another filling than the crystal's. The outer ions' other fillings weren't searched, and one may lie lower.", "Another cut of this face, which the learned potential puts about as low or lower, wasn't calculated to the end or failed a check.", "The remaining notes are on the crystal's structure and ground state.", "The crystal's relaxation began in space group R-3m with 12 atoms in the primitive cell, and didn't keep that symmetry."]}, "run_times": {"this_property": ["The learned potential PET-OMat, first guess at the structure, which DFT may not use (24 atoms): 11 s on 4 vCPUs (AMD EPYC).", "The learned potential PET-OMat, screening and relaxations of candidate slabs, 4 runs: from 1.8 min (at most 96 atoms, 1 face) to 4.1 min (at most 200 atoms, 3 faces) on 16 vCPUs, summing to 13 min.", "r²SCAN+U single point, with its SCF unconverged, 3 runs (120 atoms, 9 k-points, spin-polarised, cell with vacuum): 99 min to 2.6 h each on 16 vCPUs, summing to 6.4 h.", "r²SCAN+U single point, with its SCF unconverged, 4 runs (120 atoms, 12 k-points, spin-polarised, cell with vacuum): 21 to 62 min each on 32 vCPUs, summing to 3.0 h.", "r²SCAN+U single point (120 atoms, 9 k-points, spin-polarised, cell with vacuum): 5.0 h on 32 vCPUs (AMD EPYC).", "r²SCAN+U single point, 14 runs (spin-polarised): from 13 s (24 atoms, 72 k-points) to 7.9 min (120 atoms, 15 k-points, cell with vacuum) on 16 vCPUs, summing to 32 min.", "r²SCAN+U relaxation in a fixed cell, 11 runs (spin-polarised): from 51 s (24 atoms, 63 k-points, 6 steps) to 12 min (120 atoms, 12 k-points, cell with vacuum, 7 steps) on 16 vCPUs (AMD EPYC), summing to 57 min.", "r²SCAN+U single point with band energies, 3 runs (120 atoms, spin-polarised, cell with vacuum): from 8.7 min (16 k-points, bands at 20 k-points) to 13 min (15 k-points, bands at 22 k-points) on 16 vCPUs (AMD EPYC), summing to 31 min.", "r²SCAN+U single point with band energies (24 atoms, 36 k-points, bands at 1 k-point, spin-polarised): 57 s on 4 vCPUs (Intel Xeon).", "HSE06 single point with band energies (24 atoms, 36 k-points, bands at 1 k-point, spin-polarised): 1.9 min on 16 vCPUs (AMD EPYC).", "HSE06 single point, with its SCF unconverged, 4 runs (72 atoms, spin-polarised, cell with vacuum): from 22 min to 28 min (both of those: 9 k-points) on 16 vCPUs (AMD EPYC), summing to 1.7 h.", "HSE06 single point, with its SCF unconverged, 2 runs (72 atoms, 6 k-points, spin-polarised, cell with vacuum): 16 to 19 min each on 32 vCPUs (AMD EPYC).", "r²SCAN+U single point, out of memory, 3 runs (120 atoms, spin-polarised, cell with vacuum): from 7 s (9 k-points) to 14 s (12 k-points) on 32 vCPUs, summing to 35 s.", "Together these used 439 vCPU-hours.", "These runs were for 6 cuts of its faces together."]}}